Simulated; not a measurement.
{"formula": "C9H13EuN4O9", "space_group": "P-1", "property": "band gap", "method": {"name": "HSE06, without phonons or spin–orbit coupling", "program": "dft", "known_error": "We have no test on trivalent europium, whose empty 4f level may set the gap, and in our tests on three chalcogenides of divalent europium, whose gaps start from 4f levels, HSE06 was 1 to 1.5 eV narrower than the measured gap."}, "notes": ["HSE06 with spin–orbit coupling isn't set up here for magnets.", "Spin–orbit coupling, which is left out, splits a partly filled f shell, and may change this gap markedly.", "Coordinates of k are in the reciprocal axes of the conventional cell.", "The remaining notes are on the crystal's structure and ground state.", "r²SCAN can make the volume of a compound of divalent Eu 5% too small. It also binds trivalent Eu too weakly, by about 0.6 eV for each Eu atom beyond its usual error, in our test against measurement."], "caution": "The crystal's structure or ground state is in some doubt; see the notes after the results.", "values": {"band_gap_eV": 1.69, "gap_type": "direct", "valence_top_at": "zone-boundary point k = (0, 0, 0.5)", "conduction_bottom_at": "zone-boundary point k = (0, 0, 0.5)", "least_direct_gap_eV": 1.69, "band_gap_with_spin_orbit_eV": null}, "structure": {"cell": {"a": 7.798, "b": 9.658, "c": 10.328, "alpha": 117.95, "beta": 106.82, "gamma": 94.99}, "sites": [["Eu", "2i", 0.215, 0.2074, 0.3083], ["C", "2i", 0.0087, 0.5846, 0.2715], ["C", "2i", 0.0187, 0.1941, 0.9522], ["C", "2i", 0.0504, 0.7022, 0.2352], ["C", "2i", 0.0632, 0.3131, 0.905], ["C", "2i", 0.1379, 0.5956, 0.4164], ["C", "2i", 0.1495, 0.5447, 0.8281], ["C", "2i", 0.2207, 0.4425, 0.0048], ["C", "2i", 0.2666, 0.5577, 0.9664], ["C", "2i", 0.4322, 0.6917, 0.0735], ["O", "2i", 0.0747, 0.1197, 0.4471], ["O", "2i", 0.1244, 0.8702, 0.8244], ["O", "2i", 0.1341, 0.9146, 0.1294], ["O", "2i", 0.1378, 0.2108, 0.0741], ["O", "2i", 0.1569, 0.4666, 0.4136], ["O", "2i", 0.2213, 0.7372, 0.535], ["O", "2i", 0.4416, 0.0829, 0.4067], ["O", "2i", 0.4442, 0.3856, 0.5771], ["O", "2i", 0.4966, 0.2759, 0.2595], ["N", "2i", 0.3287, 0.1446, 0.7212], ["N", "2i", 0.3422, 0.1048, 0.8283], ["N", "2i", 0.4695, 0.272, 0.7792], ["N", "2i", 0.4903, 0.2047, 0.9586], ["H", "2i", 0.0385, 0.8491, 0.5415], ["H", "2i", 0.1473, 0.1191, 0.5423], ["H", "2i", 0.1551, 0.9093, 0.936], ["H", "2i", 0.1719, 0.8043, 0.3147], ["H", "2i", 0.1778, 0.6361, 0.7988], ["H", "2i", 0.2045, 0.9532, 0.8203], ["H", "2i", 0.3078, 0.4525, 0.1131], ["H", "2i", 0.4285, 0.9684, 0.3417], ["H", "2i", 0.3858, 0.7322, 0.6769], ["H", "2i", 0.4469, 0.5006, 0.6331], ["H", "2i", 0.4606, 0.3482, 0.6535], ["H", "2i", 0.4285, 0.8628, 0.5604], ["H", "2i", 0.4954, 0.2394, 0.1523]], "relaxed_in": "r²SCAN+rVV10", "starting_structure": "a measured one from the Crystallography Open Database"}, "ground_state": {"method": "r²SCAN+rVV10", "program": "dft", "energy_above_hull_meV_per_atom": 157, "band_gap_eV": 0.0, "magnetic_order": "ferromagnetic", "kind_of_order_is_decided_in_this_method": false}, "notes_on_the_results": {"notes": ["Both edges belong to the majority spin.", "The conduction bands are as low at the zone-boundary point k = (0.5, 0, −0.5), to within 0.01 eV.", "The structure was relaxed as a metal's, since r²SCAN+rVV10 leaves it no gap.", "The remaining notes are on the crystal's structure and ground state.", "Its Eu has a moment of about 6 μB, which marks it as trivalent, or nearly so. The real trivalent ion has no moment in its ground state, since its orbital moment, which is left out here, cancels its spin. r²SCAN+rVV10 also puts its one empty majority-spin 4f level at or just above the Fermi level, which closes any real gap or makes it far too narrow.", "The magnetic order is undecided, since the lowest states are too close to rank with confidence.", "The ground state's Fermi level lies about 0.1 eV below a gap of about 3.1 eV, with 2 holes between them for every 72 atoms. A functional without exact exchange, or a high symmetry, can spread out a carrier that the real crystal traps. r²SCAN puts europium's filled 4f states too high, which often closes a gap, and then makes its magnetic order unreliable. In that functional the crystal's electrons nearly fill whole bands, so the real one may well be a semiconductor.", "r²SCAN+rVV10 can choose the wrong magnetic order in a metal."]}, "run_times": {"this_property": ["HSE06 single point with band energies (72 atoms, 18 k-points, bands at 6 k-points, spin-polarised): 3.7 min on 32 vCPUs (AMD EPYC)."]}}